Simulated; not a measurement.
{"formula": "Bi3Ga5O12", "space_group": "Ia-3d", "property": "point defect", "of": {"defect": "interstitial H"}, "method": {"name": "HSE06 supercell at one k-point, with the atoms held where r²SCAN left them after a search in PBEsol, and corrected for its size", "program": "VASP 6.6.1, with our DFT code for the band gap and the permittivities, and pydefect 0.10.1 for the correction", "known_error": "Hydrogen's levels were 0.09 eV from measured ones on average in eight semiconductors, though in wide gaps it came out deep where a shallow state is also seen."}, "notes": ["Charges from +1 to −1 were calculated, in a supercell of 80 atoms whose images lie 10.9 Å apart. There, at one mean-value k-point, away from Γ, VASP relaxed nine defect structures with PBEsol, and then, with r²SCAN, the best at each charge that the defect held. A relaxation stops, often at its first step in the second functional, once it is predicted to gain under 4 meV more in the first or 8 meV in the second, and that gain is counted. One that runs out of steps may have up to 50 meV left. The size correction (after Kumagai and Oba) uses a static permittivity of 54.", "Only its likeliest places were calculated, so a lower one may have been missed. Only the nearest neighbours are listed, so longer bonds may be left out.", "In such a compound of Bi, HSE06's gap may be too wide as well as too narrow, and the levels' depths err with it.", "The remaining notes are on the crystal's structure and ground state.", "With spin–orbit coupling a gap in r²SCAN is usually too narrow, so it needn't be nearer the real one than the gap without."], "caution": "The crystal's structure or ground state is in some doubt; see the notes after the results.", "structure": {"cell": {"a": 12.534}, "sites": [["Bi", "24c", 0.125, 0, 0.25], ["Ga", "16a", 0, 0, 0], ["Ga", "24d", 0.375, 0, 0.25], ["O", "96h", 0.0311, 0.0514, 0.6478]], "relaxed_in": "r²SCAN", "starting_structure": "a calculated one from the Alexandria database"}, "values": {"host_band_gap_eV": 4.41, "stable_charges": [1, -1], "transition_levels": [{"charges": "+1/-1", "above_valence_band_eV": 3.3, "below_conduction_band_eV": 1.11}]}, "ground_state": {"method": "r²SCAN", "program": "our DFT code", "energy_above_hull_meV_per_atom": 25, "magnetic_order": "none"}, "notes_on_the_results": {"notes": ["VASP then ran HSE06 on four of the defect's structures and on the perfect cell, with the atoms held. Those are the states that were stable in r²SCAN or might become so, and the hybrid hasn't tested any other charge. The valence-band top is the perfect cell's highest level, moved by r²SCAN's step from its k-point to the true top, and the gap of 4.4 eV is HSE06's by our DFT code. These values leave out spin–orbit coupling, which narrows the ground state's gap by 0.59 eV.", "As the Fermi level rises through the gap, the defect's charge goes from +1 to −1. (+1/−1) lies 3.30 eV above the valence-band top and 1.11 eV below the conduction-band bottom. It takes more than one electron at once (negative U), and there the charge 0 lies 0.82 eV higher.", "Counting from the valence-band top, the study from r²SCAN's energies, in the same gap, has (+1/−1) at 3.15 eV.", "At a charge of +1, it has 1 O at 1.04 Å. At a charge of −1, it has 2 Ga at 1.73 Å.", "The remaining notes are on the crystal's structure and ground state.", "The ground state's band edges weren't searched for again with spin–orbit coupling, so its gap with that may be too wide.", "Without spin–orbit coupling, a wide gap in r²SCAN of an oxide of Bi is typically within about 10% of the measured edge of absorption."]}, "run_times": {"this_property": ["Our DFT code, r²SCAN single point (80 atoms, 3×3×3 k-mesh): 11 s on 16 vCPUs (AMD EPYC).", "Our DFT code, HSE06 single point with band energies (80 atoms, 2×2×2 k-mesh, bands at 2 k-points): 6.7 min on 32 vCPUs (Intel Xeon).", "Our DFT code, r²SCAN single point with band energies (80 atoms, 3×3×3 k-mesh, bands at 4 k-points): 14 s on 16 vCPUs (AMD EPYC).", "Our DFT code, r²SCAN DFPT Γ-point phonons, permittivity and Born charges with their ground state (80 atoms, 3×3×3 k-mesh, further k-points of its own for the field's response): 8.0 min on 16 vCPUs (AMD EPYC).", "pydefect, finite-size charge corrections, 18 runs: 2 to 4 s each on 4 vCPUs, summing to 50 s.", "Its runs, timed or not, include those on the perfect crystal, and the semilocal search for the defect's structures."]}}